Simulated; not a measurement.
{"formula": "BaSm2ZnO5", "space_group": "Pnma", "property": "band gap", "method": {"name": "HSE06, without phonons or spin–orbit coupling", "program": "our DFT code", "known_error": "In our tests on crystals other than halides to which it gave 4 to 6 eV, HSE06 missed 14 measured band gaps by 0.4 eV on average, nearly always too narrow, and 28 edges of absorption by as much, either way."}, "notes": ["Real 4f levels can lie within the gap, and absorb light below it.", "The remaining notes are on the crystal's structure and ground state.", "Sm is calculated as trivalent, with its 4f electrons held in the core, so their moment and levels are left out. Its PAW file is pslibrary's, regenerated with an added f projector that was set by agreement with VASP.", "Sm's empty 4f level may really lie below the conduction band, and narrow the gap."], "structure": {"cell": {"a": 12.556, "b": 5.808, "c": 7.204}, "sites": [["Ba", "4c", 0.0988, 0.25, 0.0764], ["Sm", "4c", 0.2074, 0.25, 0.6186], ["Sm", "4c", 0.4251, 0.25, 0.8989], ["Zn", "4c", 0.3498, 0.25, 0.3089], ["O", "4c", 0.4011, 0.25, 0.5676], ["O", "8d", 0.0654, 0.5065, 0.6691], ["O", "8d", 0.2247, 0.0048, 0.3532]], "relaxed_in": "r²SCAN", "starting_structure": "a measured one from the Crystallography Open Database"}, "values": {"band_gap_eV": 4.55, "gap_type": "direct", "valence_top_at": "Γ", "conduction_bottom_at": "Γ", "least_direct_gap_eV": 4.55}, "ground_state": {"method": "r²SCAN", "program": "our DFT code", "energy_above_hull_meV_per_atom": 0, "band_gap_eV": 3.53, "magnetic_order_without_4f_moments": "none"}, "run_times": {"this_property": ["Our DFT code, HSE06 single point with band energies (36 atoms, 18 k-points, bands at 6 k-points): 8.8 min on 16 vCPUs (AMD EPYC)."]}}